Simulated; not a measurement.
{"formula": "Ba6In5", "space_group": "Immm", "property": "magnetic moments under pressure", "method": {"name": "r²SCAN, from cells of slightly less and more volume with the shape and atoms relaxed, at 0 K", "program": "dft", "known_error": "In our tests of r²SCAN on three strongly magnetic metals, the net moment's fall with pressure was within 12% of the measured one in two of them, but three times too small in YFe₂, and in 29 crystals whose d ln m/d ln V was 1 or more, another meta-GGA found no magnetic order in half, and typically differed by a factor of two in the rest."}, "caution": "Some of these results are doubtful; see the notes after them.", "values": {"log_moment_slope_with_log_volume": 2.15, "hydrostatic_bulk_modulus_GPa": 19.3}, "structure": {"cell": {"a": 5.986, "b": 8.597, "c": 17.995}, "sites": [["Ba", "4g", 0, 0.246, 0], ["Ba", "8l", 0, 0.2488, 0.3372], ["In", "2b", 0, 0.5, 0.5], ["In", "4i", 0, 0, 0.1729], ["In", "4j", 0.5, 0, 0.3256]], "relaxed_in": "r²SCAN", "starting_structure": "a calculated one from the Alexandria database"}, "ground_state": {"method": "r²SCAN", "program": "dft", "energy_above_hull_meV_per_atom": 51, "magnetic_order": "ferrimagnetic"}, "notes_on_the_results": {"notes": ["With 2% less and more volume (steps of 0.02 in ln V), and the shape and atoms relaxed, in the same magnetic order, the pressure changes by +0.40 and −0.37 GPa, which is a bulk modulus of 19.3 GPa. Each 1% of volume changes a by 0.35%, b by 0.32% and c by 0.34%.", "The integral of the spin density's size, which is 0.37 μB per atom, changes by −4.41% when squeezed and by +4.19% when stretched, so d ln m/d ln V is 2.15. The net moment changes by −0.014 and +0.012 μB per formula unit.", "Its elastic constants didn't settle whether the structure is mechanically stable, and these results are for it with its symmetry kept.", "The remaining notes are on the crystal's structure and ground state.", "DFT often gives a metal weak moments that the real one lacks, so this one's may not be real."]}, "run_times": {"this_property": ["r²SCAN relaxation in a fixed cell, 6 runs (11 atoms, 192 k-points, spin-polarised): from 24 s (1 step) to 49 s (4 steps) on 16 vCPUs (AMD EPYC), summing to 4.0 min."]}}